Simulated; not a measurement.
{"formula": "Te3Cl2", "space_group": "P2_1/c", "property": "vacancy", "of": {"defect": "Cl vacancy", "site": ["Cl", "4e", 0.2188, 0.5128, 0.6683], "charge": 0}, "method": {"name": "r²SCAN+rVV10 supercell, relaxed in a fixed cell", "program": "dft", "known_error": "In 25 pure metals the vacancy's energy was 0.3 eV from the measured one on average and up to 1.1 eV off, and five vacancies other than O's in compounds with a gap were 0.2 to 1.1 eV too low; no alloy or metallic compound was checked, and of magnetic compounds only two oxides, whose O vacancies were 0.3 and 0.9 eV too high."}, "notes": ["It is in a supercell of 60 atoms that repeats every 11.2 Å.", "In the compound the chemical potential of Cl is at most its element's, and wherever it is lower, the vacancy costs less by as much.", "Only the neutral defect was calculated, though in a crystal with a gap a charged one may cost less.", "An element's sites are numbered in the order in which the structure lists them.", "The values leave out spin–orbit coupling.", "The remaining notes are on the crystal's structure and ground state.", "The gap in r²SCAN+rVV10 is typically 20 to 30% too narrow, by our tests."], "structure": {"cell": {"a": 7.111, "b": 8.686, "c": 11.315, "beta": 117.98}, "sites": [["Te", "4e", 0.0096, 0.2462, 0.415], ["Te", "4e", 0.3005, 0.6595, 0.3547], ["Te", "4e", 0.3063, 0.1469, 0.8295], ["Cl", "4e", 0.2188, 0.5128, 0.6683], ["Cl", "4e", 0.2432, 0.0094, 0.4857]], "relaxed_in": "r²SCAN+rVV10", "starting_structure": "a measured one from the Crystallography Open Database"}, "values": {"formation_energy_with_its_atom_put_in_its_element_eV": 1.99, "the_same_with_no_atom_moved_eV": 2.27, "element_as": "Cl₂ molecules", "change_of_net_moment_muB": 1.0}, "ground_state": {"method": "r²SCAN+rVV10", "program": "dft", "energy_above_hull_meV_per_atom": 0, "magnetic_order": "none"}, "notes_on_the_results": {"notes": ["Of the sites that DFT relaxed, the cheapest is Cl1.", "Relaxing moves the nearest atom, Te, by 0.02 Å inwards.", "The crystal's gap in r²SCAN+rVV10 is 1.50 eV, and the vacancy leaves 1.0 empty states in it, about 0.9 eV above the valence band. Its filled levels lie in the valence band or near it, so any electrons that it frees lie that low, which doesn't rule out a deep donor.", "A learned potential (PET-OMat) gave DFT its first guesses. It also pushed the atoms around this vacancy to look for other minima, and the lowest that it reached in that way led DFT to the same energy as another starting structure. From the undistorted crystal, DFT reached the same energy. Also relaxed: Cl2 from its first guess, 0.02 eV higher (its largest move is Te's 0.30 Å); Cl2 from a pushed guess, 0.22 eV higher (its largest move is Te's 0.84 Å and its shortest new contact is Cl–Te at 2.75 Å)."]}, "run_times": {"this_property": ["The learned potential PET-OMat, relaxations of a supercell with a vacancy (59 atoms, 2 defect positions): 52 s on 16 vCPUs (Intel Xeon).", "r²SCAN+rVV10 relaxation in a fixed cell, 13 runs (4 k-points): from 61 s (59 atoms, 6 steps) to 3.6 min (59 atoms, spin-polarised, 7 steps) on 16 vCPUs, summing to 24 min.", "r²SCAN+rVV10 single point, 17 runs: from 13 s (20 atoms, 36 k-points) to 2.2 min (59 atoms, 12 k-points, spin-polarised) on 16 vCPUs, summing to 17 min.", "r²SCAN+rVV10 single point (20 atoms, 12 k-points): 21 s on 4 vCPUs (Intel Xeon).", "Together these used 11 vCPU-hours.", "Its runs, timed or not, include those on the perfect crystal, but not any shared ones behind its element's energy."]}}